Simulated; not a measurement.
{"formula": "SrMoO3", "space_group": "P4/mmm", "property": "vacancy", "of": {"defect": "Sr vacancy", "charge": 0}, "method": {"name": "r²SCAN+U (U = 2.7 eV on Mo) supercell, relaxed in a fixed cell", "program": "dft"}, "notes": ["The remaining notes are on the crystal's structure and ground state.", "r²SCAN+U can choose the wrong magnetic order, or give one to a crystal that really has none.", "With a U, an order of the d orbitals can distort a crystal far more than it really does."], "caution": "The crystal's structure or ground state is in some doubt; see the notes after the results.", "values": {"formation_energy_with_its_atom_put_in_its_element_eV": null, "element_as": null, "change_of_net_moment_muB": null}, "structure": {"cell": {"a": 4.065, "c": 3.902}, "sites": [["Sr", "1a", 0, 0, 0], ["Mo", "1d", 0.5, 0.5, 0.5], ["O", "1c", 0.5, 0.5, 0], ["O", "2e", 0, 0.5, 0.5]], "relaxed_in": "r²SCAN+U (U = 2.7 eV on Mo)", "starting_structure": "a calculated one from the Materials Project"}, "ground_state": {"method": "r²SCAN+U", "program": "dft", "energy_above_hull_meV_per_atom": 30, "magnetic_order": "antiferromagnetic"}, "notes_on_the_results": {"notes": ["Its energy isn't settled. The crystal itself has a lower form, into which the defect lets it relax. With the atom put back, the supercell of 80 atoms relaxes to 3 meV per atom under the crystal, or 0.24 eV in all. There O has moved furthest, by 0.24 Å, and to within 0.1 Å the space group is I4/mmm. In a metal, so small a gain may come from the sampling of k-points. In a supercell of 80 atoms that repeats every 11.3 Å, the calculation gave 4.94 eV for the vacancy, against fcc Sr (space group Fm-3m, ferromagnetic in r²SCAN+U, unlike the real metal; the moments lower it by about 8 meV per atom). The vacancy is set against the supercell relaxed without it, which lies 0.24 eV under the undistorted crystal. The cell's net moment changed by 3.85 μB. A lone vacancy's energy in this crystal may be very different, so nothing here counts as a value. A learned potential (PET-OMat) finds the crystal itself ready to distort, as DFT does, so DFT started from the undistorted crystal. Other minima weren't looked for, and one may be lower.", "The remaining notes are on the crystal's structure and ground state.", "The crystal's relaxation began in space group Pm-3m with 5 atoms in the primitive cell, and didn't keep that symmetry.", "The crystal lies 30 meV per atom above another structure of this formula, one from the Materials Project in space group P-1.", "The crystal comes out as a metal with its U, which suits insulators: a U favours moments, and an order of charges or orbitals that would open a gap can be missed."]}, "run_times": {"this_property": ["The learned potential PET-OMat, relaxations of a supercell with a vacancy (79 atoms, 1 defect position): 32 s on 16 vCPUs (AMD EPYC).", "r²SCAN+U relaxation in a fixed cell, with its SCF unconverged (79 atoms, 16 k-points, spin-polarised, 1 step): 9.0 min on 16 vCPUs (AMD EPYC).", "r²SCAN+U relaxation in a fixed cell (79 atoms, 16 k-points, spin-polarised, 20 steps): 94 min on 32 vCPUs (AMD EPYC).", "r²SCAN+U relaxation in a fixed cell (80 atoms, 16 k-points, spin-polarised, 6 steps): 10 min on 16 vCPUs (AMD EPYC).", "r²SCAN+U single point (10 atoms, 1,000 k-points, spin-polarised): 18 s on 16 vCPUs (AMD EPYC).", "r²SCAN+U single point (10 atoms, 128 k-points, spin-polarised): 12 s on 4 vCPUs (AMD EPYC).", "r²SCAN+U single point, 2 runs (5×5×5 k-mesh, spin-polarised): 4.3 min (79 atoms) and 6.0 min (80 atoms) on 32 vCPUs.", "Together these used 61 vCPU-hours.", "Its runs, timed or not, include those on the perfect crystal, but not any shared ones behind its element's energy."]}}